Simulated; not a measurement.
{"formula": "CdGa2SnAs4", "space_group": "I-42m", "property": "Seebeck coefficient against doping and temperature", "of": {"carriers": "electrons"}, "method": {"name": "Boltzmann equation at a constant relaxation time, on r²SCAN's bands with spin–orbit coupling and without rVV10", "program": "The DFT code and BoltzTraP2 26.3.1", "known_error": "In our tests on 18 doped crystals with gaps under 1 eV in r²SCAN, it missed 76 measured coefficients by 24 μV/K in the median, and nine in ten by under 100."}, "notes": ["BoltzTraP2 interpolated the bands from 125 k-points that symmetry leaves distinct, and misses further points near the edges by about 1 meV.", "The undoped values hang on the gap, and the coefficient above all on the assumption that electrons and holes have the same relaxation time. At 300 K they hold only for a perfect crystal, since a real one's defects can outnumber so few carriers.", "Each mass is that of one parabolic band with as many electrons and the same conductivity or Seebeck coefficient. Those are of the electrons alone, and count the undoped crystal's own among them.", "The values without an axis are for grains of all orientations side by side.", "While one sign of carrier conducts, the coefficient depends on how the relaxation time changes with energy, and not on its length. The second set of values has scattering in proportion to the density of states, which in doped crystals missed measurements by more, nearly always falling short, and sometimes had the wrong sign.", "Doping only moves the Fermi level in the static crystal's bands, which is crude at 10²¹ per cm³. Phonon drag and polarons are left out, and whether the crystal can be so doped or so heated isn't calculated.", "The remaining notes are on the crystal's structure and ground state.", "The ground state's two gaps alone don't show whether spin–orbit coupling has inverted the bands.", "With spin–orbit coupling a gap in r²SCAN+rVV10 is usually too narrow, unless the bands are inverted, so it needn't be nearer the real one than the gap without."], "caution": "Some of these results are doubtful; see the notes after them.", "structure": {"cell": {"a": 5.852, "c": 11.732}, "sites": [["Cd", "2a", 0, 0, 0], ["Ga", "4d", 0, 0.5, 0.25], ["Sn", "2b", 0, 0, 0.5], ["As", "8i", 0.2502, 0.2502, 0.1346]], "relaxed_in": "r²SCAN+rVV10", "starting_structure": "a calculated one from the Alexandria database"}, "values": {"net_doping_per_cm3": [1e+18, 1e+19, 1e+20, 1e+21], "seebeck_coefficient_microvolt_per_K": {"300 K": [-89, -35, null, null], "600 K": [-151, -71, null, null], "900 K": [-124, -111, null, null]}, "seebeck_coefficient_with_scattering_by_density_of_states_microvolt_per_K": {"300 K": [-29, 0, null, null], "600 K": [-76, -3, null, null], "900 K": [-78, -14, null, null]}, "seebeck_coefficient_by_axis_microvolt_per_K": {"a": {"300 K": [-88, -34, null, null], "600 K": [-149, -70, null, null], "900 K": [-123, -110, null, null]}, "c": {"300 K": [-92, -36, null, null], "600 K": [-155, -73, null, null], "900 K": [-126, -115, null, null]}}, "conductivity_over_relaxation_time_1e18_per_ohm_m_s": {"300 K": [0.66, 3.5, null, null], "600 K": [0.63, 3.3, null, null], "900 K": [1.1, 3.1, null, null]}, "conductivity_over_relaxation_time_by_axis_1e18_per_ohm_m_s": {"a": {"300 K": [0.72, 3.7, null, null], "600 K": [0.68, 3.5, null, null], "900 K": [1.1, 3.3, null, null]}, "c": {"300 K": [0.54, 3.1, null, null], "600 K": [0.53, 3.0, null, null], "900 K": [0.92, 2.8, null, null]}}, "undoped_seebeck_coefficient_microvolt_per_K": {"300 K": -289, "600 K": -150, "900 K": -107}, "undoped_seebeck_coefficient_with_scattering_by_density_of_states_microvolt_per_K": {"300 K": -308, "600 K": -139, "900 K": -92}, "undoped_seebeck_coefficient_by_axis_microvolt_per_K": {"a": {"300 K": -288, "600 K": -150, "900 K": -107}, "c": {"300 K": -293, "600 K": -150, "900 K": -106}}, "undoped_conductivity_over_relaxation_time_1e18_per_ohm_m_s": {"300 K": 0.016, "600 K": 0.29, "900 K": 0.91}, "undoped_conductivity_over_relaxation_time_by_axis_1e18_per_ohm_m_s": {"a": {"300 K": 0.017, "600 K": 0.31, "900 K": 0.97}, "c": {"300 K": 0.013, "600 K": 0.24, "900 K": 0.78}}, "undoped_carriers_of_each_sign_per_cm3": {"300 K": 1.6e+16, "600 K": 4.2e+17, "900 K": 1.8e+18}, "fermi_level_above_the_conduction_band_bottom_eV": {"300 K": [0.11, 0.34, null, null], "600 K": [0.08, 0.32, null, null], "900 K": [0.11, 0.29, null, null]}, "conductivity_mass_in_electron_masses": {"300 K": [0.043, 0.081, null, null], "600 K": [0.051, 0.084, null, null], "900 K": [0.067, 0.092, null, null]}, "seebeck_mass_in_electron_masses": {"300 K": [0.031, 0.054, null, null], "600 K": [0.036, 0.056, null, null], "900 K": [0.047, 0.065, null, null]}, "highest_power_factor_over_relaxation_time_1e10_W_per_m_K2_s": {"300 K": 0.56, "600 K": 2.3, "900 K": 7.1}, "doping_at_that_power_factor_per_cm3": {"300 K": 4e+17, "600 K": 3e+19, "900 K": 4e+19}, "seebeck_coefficient_at_that_power_factor_microvolt_per_K": {"300 K": -130, "600 K": -58, "900 K": -97}, "with_a_coefficient_of_at_least_100_microvolt_per_K": {"highest_power_factor_over_relaxation_time_1e10_W_per_m_K2_s": {"600 K": 1.7, "900 K": 4.7}, "doping_at_that_power_factor_per_cm3": {"600 K": 4e+18, "900 K": 2e+19}, "seebeck_coefficient_at_that_power_factor_microvolt_per_K": {"600 K": -101, "900 K": -100}}, "gap_of_these_bands_eV": 0.19}, "ground_state": {"method": "r²SCAN+rVV10", "program": "dft", "energy_above_hull_meV_per_atom": 24, "magnetic_order": "none"}, "notes_on_the_results": {"notes": ["The undoped crystal's own electrons and holes change the coefficient by 10 μV/K or more up to 10¹⁸ per cm³ at 600 K and up to 10¹⁸ at 900 K, and the second set's often at heavier doping and lower temperature too. Those values hang on the gap, and on giving electrons and holes the same relaxation time. r²SCAN usually makes a gap too narrow. HSE06 gives these bands a gap of 0.57 eV.", "The bands have a gap of 0.19 eV, against a gap of 0.29 eV without spin–orbit coupling.", "Within 0.3 eV of their bottom, the conduction bands have minima at Γ (one valley).", "A null Seebeck coefficient at one doping is where the Fermi level would lie over 0.5 eV beyond the gap, which wasn't calculated.", "The highest power factor is sought among the dopings of 10¹⁷ to 10²¹ per cm³ that give the coefficient the carriers' own sign, and leave the Fermi level within 0.5 eV of the gap. At 600 and 900 K it is still rising at one of those limits. At 600 and 900 K its coefficient is under 100 μV/K in size, so the carriers' own conduction of heat would leave a poor thermoelectric.", "The remaining notes are on the crystal's structure and ground state.", "In r²SCAN+rVV10, a gap as narrow as this crystal's is often half the real one, or less."]}, "run_times": {"this_property": ["r²SCAN single point, 2 runs (8 atoms): 9 s (75 k-points) and 14 s (200 k-points) on 4 vCPUs (AMD EPYC).", "r²SCAN single point with band energies, 3 runs (8 atoms, 147 k-points): from 8 s (bands at 3 k-points) to 40 s (bands at 70 k-points) on 4 vCPUs (AMD EPYC), summing to 61 s.", "r²SCAN+SOC single point with band energies, 4 runs (8 atoms, 5×5×5 k-mesh): from 19 s (bands at 12 k-points) to 48 s (bands at 52 k-points) on 16 vCPUs (AMD EPYC), summing to 2.1 min.", "BoltzTraP2, band interpolation and Boltzmann transport (8 atoms, 10 bands, 125 irreducible k-points): 7 s on 4 vCPUs (AMD EPYC).", "BoltzTraP2, band interpolation and search for valleys (8 atoms, 10 bands, 125 irreducible k-points): 7 s on 4 vCPUs (AMD EPYC).", "Together these used 40 vCPU-minutes."]}}